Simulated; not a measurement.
{"formula": "Ba3SnO", "space_group": "Pm-3m", "property": "core-level shift in X-ray photoemission", "of": {"line": "O 1s", "reference": "IrO₂, in space group 136"}, "method": {"name": "r²SCAN without spin–orbit coupling, with a core electron lifted to the Fermi level on one atom in a supercell of 40 atoms, and the valence electrons relaxed (ΔSCF). Our own script subtracts the reference crystal's result", "program": "VASP 6.6.1", "known_error": "In our tests on 43 lines of metals it missed the measured shifts by 0.3 eV on average, and Pd's and Pt's in intermetallics were about 0.6 too high."}, "notes": ["A positive shift is a higher binding energy than the reference's. The initial-state part is from the level's depth in the ground state, and the screening part is positive where the hole is screened less well than in the reference. Satellites, vibrations and surfaces are left out.", "The level's depth is from the crystal's own cell, and the screening part from two runs of the supercell with the same settings, with the hole and without. There the hole's atom is a species of its own, and the others may have softer PAW files.", "The reference was calculated at its measured structure."], "caution": "The crystal's structure or ground state is in some doubt; see the notes after the results.", "values": {"binding_energy_from_the_fermi_level_eV": 529.56, "binding_energy_shift_eV": -0.44, "initial_state_part_eV": -1.15, "screening_part_eV": 0.7, "counted_from": "the Fermi level", "reference_counted_from": "the Fermi level"}, "structure": {"cell": {"a": 5.436}, "sites": [["Ba", "3c", 0, 0.5, 0.5], ["Sn", "1a", 0, 0, 0], ["O", "1b", 0.5, 0.5, 0.5]], "relaxed_in": "r²SCAN+rVV10", "starting_structure": "a measured one from the Crystallography Open Database"}, "ground_state": {"method": "r²SCAN+rVV10", "program": "our DFT code", "energy_above_hull_meV_per_atom": 0, "magnetic_order": "none"}, "notes_on_the_results": {"notes": ["The remaining notes are on the crystal's structure and ground state.", "The ground state's bands, in r²SCAN+rVV10, touch or overlap only slightly, and that functional can close a real gap."]}, "run_times": {"this_property": ["VASP, r²SCAN ground state with its core levels, 2 runs: 28 s (5 atoms, 9×9×9 k-mesh) and 61 s (6 atoms, 1,408 k-points) on 16 vCPUs (AMD EPYC).", "VASP, r²SCAN ΔSCF core-level binding energy from a ground state and a core-hole run, 2 runs: 3.4 min (40 atoms, 3×3×3 k-mesh) and 15 min (48 atoms, 75 k-points) on 16 vCPUs.", "Together these used 5.2 vCPU-hours.", "Its runs, timed or not, include those on its reference."]}}